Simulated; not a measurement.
{"material": "amorphous Y₀.₉Si₀.₁O₁.₃₃N₀.₁₅ on GaN", "family": "amorphous insulators on GaN and silicon carbide", "design": {"channel": "GaN", "host": "Y", "guest": "Si", "share": 0.1, "nitrogen": 0.1}, "what": "one periodic stack of amorphous Y₀.₉Si₀.₁O₁.₃₃N₀.₁₅ and GaN(0001), with two interfaces", "formula": "Ga120Y39H18N127O65Si4", "method": "Quenched from the melt with the learned potential PET-MAD, and partly relaxed in r²SCAN with the channel's inner planes held. The barriers use this stack's line-up, HSE06 edges for the channel, and dielectric-dependent PBE0 edges for the vibrating glass. The channel is two mirrored halves, whose backs are capped with hydrogen and face each other across a gap.", "check_against_measurements": {"summary": "Barriers for holes were compared with 18 photoemission values from three groups, mostly of simple oxides on GaN. A change of insulator within one group's values was 0.63 eV off, against 1.03 eV for predicting no change, but among the metal oxides alone it was hardly better than predicting no change. Barriers for electrons failed the same check (1.6 eV off, no better than no change), and oxynitrides, the interface's own dipole and the other properties are unchecked.", "properties": {"barrier for holes": {"bar": "missed, with an error in a change of 0.63 eV, where 0.5 was allowed and predicting no change gives 1.03", "least_change_taken_as_resolved": "0.65 eV"}}, "failed": {"barrier for electrons": "an error in a change of 1.63 eV, against a bar of 0.50 and 1.60 for predicting no change"}}, "known_limit": "Against 12 measured cases on GaN and SiC, ten of this method's conduction edges were within about 0.8 eV, as often high as low. MgO's was about 3 eV too low, and that of an oxide of Al and Ti 1.5 eV too high. So a change in the barrier for electrons between insulators was no better than predicting none.", "caveats": ["By our own rule, a cell is partly crystallised if its cations' strongest Bragg peak is over half a perfect crystal's. Glassy ones have 0.15 to 0.4 of it, and some lie between.", "The hybrid's gaps of these glasses can miss those of real films by about 2 eV either way. Silica's is 9.9 eV against a measured 8.9 (Afanas'ev and Stesmans, 2000), and MgO's barriers on GaN are 2.3 eV for holes and 0.1 for electrons, against a measured 1.2 and 2.8 (Supardan and colleagues, 2019)."], "quench_ps": 13.8, "partly_crystallised": false, "strongest_bragg_peak_of_the_cations": 0.411, "barriers_ev": {"electrons": 1.449, "holes": 0.105}, "r2scan_gap_at_one_k_point_ev": 1.942, "largest_force_left_ev_angstrom": 0.039, "structure_from_learned_potential": {"lattice_angstrom": [[9.567, 5.524, 0.0], [-9.567, 5.524, 0.0], [0.0, 0.0, 47.761]], "sites_fractional": [["Ga", 0.9976, 0.4961, 0.5879], ["Ga", 0.167, 0.8337, 0.5888], ["Ga", 0.0071, 0.0043, 0.5885], ["Ga", 0.1734, 0.3363, 0.5912], ["Ga", 0.3287, 0.6679, 0.589], ["Ga", 0.3385, 0.1654, 0.589], ["Ga", 0.4981, 0.505, 0.5877], ["Ga", 0.6646, 0.8313, 0.5804], ["Ga", 0.5044, 0.0039, 0.5882], ["Ga", 0.6695, 0.3448, 0.5895], ["Ga", 0.8395, 0.6714, 0.5871], ["Ga", 0.8362, 0.1711, 0.5803], ["N", 0.1634, 0.6653, 0.5741], ["N", 0.3366, 0.9978, 0.5742], ["N", 0.1719, 0.171, 0.575], ["N", 0.3313, 0.5034, 0.5745], ["N", 0.4992, 0.8343, 0.5741], ["N", 0.5009, 0.3377, 0.5749], ["N", 0.6703, 0.6683, 0.5732], ["N", 0.8339, 0.0007, 0.5744], ["N", 0.6697, 0.1745, 0.5747], ["N", 0.834, 0.5026, 0.5736], ["N", 0.0038, 0.8386, 0.5739], ["N", 0.007, 0.3325, 0.5741], ["Ga", 0.1662, 0.6669, 0.5336], ["Ga", 0.3326, 0.9995, 0.5336], ["Ga", 0.1684, 0.1684, 0.5341], ["Ga", 0.3325, 0.5001, 0.5338], ["Ga", 0.4972, 0.8329, 0.5326], ["Ga", 0.4997, 0.3334, 0.5339], ["Ga", 0.6671, 0.6644, 0.5322], ["Ga", 0.8353, 1.0, 0.5317], ["Ga", 0.6649, 0.1681, 0.5327], ["Ga", 0.8333, 0.4999, 0.5333], ["Ga", 0.0012, 0.8339, 0.5333], ["Ga", 0.0042, 0.3361, 0.5327], ["N", 0.0, 0.5, 0.5197], ["N", 0.1667, 0.8333, 0.5197], ["N", 0.0, 0.0, 0.5197], ["N", 0.1667, 0.3333, 0.5197], ["N", 0.3333, 0.6667, 0.5197], ["N", 0.3333, 0.1667, 0.5197], ["N", 0.5, 0.5, 0.5197], ["N", 0.6667, 0.8333, 0.5197], ["N", 0.5, 0.0, 0.5197], ["N", 0.6667, 0.3333, 0.5197], ["N", 0.8333, 0.6667, 0.5197], ["N", 0.8333, 0.1667, 0.5197], ["Ga", 0.0, 0.5, 0.4787], ["Ga", 0.1667, 0.8333, 0.4787], ["Ga", 0.0, 0.0, 0.4787], ["Ga", 0.1667, 0.3333, 0.4787], ["Ga", 0.3333, 0.6667, 0.4787], ["Ga", 0.3333, 0.1667, 0.4787], ["Ga", 0.5, 0.5, 0.4787], ["Ga", 0.6667, 0.8333, 0.4787], ["Ga", 0.5, 0.0, 0.4787], ["Ga", 0.6667, 0.3333, 0.4787], ["Ga", 0.8333, 0.6667, 0.4787], ["Ga", 0.8333, 0.1667, 0.4787], ["N", 0.1667, 0.6667, 0.4653], ["N", 0.3333, 1.0, 0.4653], ["N", 0.1667, 0.1667, 0.4653], ["N", 0.3333, 0.5, 0.4653], ["N", 0.5, 0.8333, 0.4653], ["N", 0.5, 0.3333, 0.4653], ["N", 0.6667, 0.6667, 0.4653], ["N", 0.8333, 1.0, 0.4653], ["N", 0.6667, 0.1667, 0.4653], ["N", 0.8333, 0.5, 0.4653], ["N", 0.0, 0.8333, 0.4653], ["N", 1.0, 0.3333, 0.4653], ["Ga", 0.1667, 0.6667, 0.4243], ["Ga", 0.3333, 1.0, 0.4243], ["Ga", 0.1667, 0.1667, 0.4243], ["Ga", 0.3333, 0.5, 0.4243], ["Ga", 0.5, 0.8333, 0.4243], ["Ga", 0.5, 0.3333, 0.4243], ["Ga", 0.6667, 0.6667, 0.4243], ["Ga", 0.8333, 1.0, 0.4243], ["Ga", 0.6667, 0.1667, 0.4243], ["Ga", 0.8333, 0.5, 0.4243], ["Ga", 0.0, 0.8333, 0.4243], ["Ga", 1.0, 0.3333, 0.4243], ["N", 0.0, 0.5, 0.4109], ["N", 0.1667, 0.8333, 0.4109], ["N", 0.0, 0.0, 0.4109], ["N", 0.1667, 0.3333, 0.4109], ["N", 0.3333, 0.6667, 0.4109], ["N", 0.3333, 0.1667, 0.4109], ["N", 0.5, 0.5, 0.4109], ["N", 0.6667, 0.8333, 0.4109], ["N", 0.5, 0.0, 0.4109], ["N", 0.6667, 0.3333, 0.4109], ["N", 0.8333, 0.6667, 0.4109], ["N", 0.8333, 0.1667, 0.4109], ["Ga", 0.0, 0.5, 0.3699], ["Ga", 0.1667, 0.8333, 0.3699], ["Ga", 0.0, 0.0, 0.3699], ["Ga", 0.1667, 0.3333, 0.3699], ["Ga", 0.3333, 0.6667, 0.3699], ["Ga", 0.3333, 0.1667, 0.3699], ["Ga", 0.5, 0.5, 0.3699], ["Ga", 0.6667, 0.8333, 0.3699], ["Ga", 0.5, 0.0, 0.3699], ["Ga", 0.6667, 0.3333, 0.3699], ["Ga", 0.8333, 0.6667, 0.3699], ["Ga", 0.8333, 0.1667, 0.3699], ["N", 0.1667, 0.6667, 0.3565], ["N", 0.3333, 1.0, 0.3565], ["N", 0.1667, 0.1667, 0.3565], ["N", 0.3333, 0.5, 0.3565], ["N", 0.5, 0.8333, 0.3565], ["N", 0.5, 0.3333, 0.3565], ["N", 0.6667, 0.6667, 0.3565], ["N", 0.8333, 1.0, 0.3565], ["N", 0.6667, 0.1667, 0.3565], ["N", 0.8333, 0.5, 0.3565], ["N", 0.0, 0.8333, 0.3565], ["N", 1.0, 0.3333, 0.3565], ["H", 0.3333, 1.0, 0.3352], ["H", 0.1667, 0.1667, 0.3352], ["H", 0.3333, 0.5, 0.3352], ["H", 0.5, 0.8333, 0.3352], ["H", 0.6667, 0.6667, 0.3352], ["H", 0.6667, 0.1667, 0.3352], ["H", 0.8333, 0.5, 0.3352], ["H", 0.0, 0.8333, 0.3352], ["H", 1.0, 0.3333, 0.3352], ["Ga", 0.0029, 0.5141, 0.9975], ["Ga", 0.1722, 0.8362, 0.001], ["Ga", 0.9845, 0.9773, 0.0014], ["Ga", 0.1597, 0.33, 0.9972], ["Ga", 0.3462, 0.6656, 0.9973], ["Ga", 0.3327, 0.1658, 0.0065], ["Ga", 0.5001, 0.4989, 0.9966], ["Ga", 0.6728, 0.8385, 0.0053], ["Ga", 0.5052, 0.0036, 0.0032], ["Ga", 0.6707, 0.3372, 0.9981], ["Ga", 0.8374, 0.6878, 0.9994], ["Ga", 0.8349, 0.1732, 0.9952], ["N", 0.1774, 0.6696, 0.0122], ["N", 0.336, 0.0024, 0.0153], ["N", 0.1581, 0.1584, 0.0108], ["N", 0.3315, 0.4913, 0.0119], ["N", 0.5039, 0.8341, 0.0149], ["N", 0.5007, 0.3346, 0.0125], ["N", 0.6619, 0.6645, 0.0133], ["N", 0.8359, 0.0089, 0.0144], ["N", 0.6734, 0.1735, 0.0135], ["N", 0.8332, 0.5119, 0.0114], ["N", 0.0073, 0.8311, 0.0165], ["N", 0.9996, 0.3407, 0.0113], ["Ga", 0.1681, 0.666, 0.0534], ["Ga", 0.3331, 0.9987, 0.0559], ["Ga", 0.164, 0.1663, 0.0543], ["Ga", 0.3331, 0.499, 0.0531], ["Ga", 0.499, 0.8323, 0.0553], ["Ga", 0.5025, 0.3357, 0.0544], ["Ga", 0.6659, 0.6649, 0.0548], ["Ga", 0.8341, 0.0031, 0.0551], ["Ga", 0.6693, 0.1686, 0.054], ["Ga", 0.8342, 0.5019, 0.0532], ["Ga", 0.0008, 0.8324, 0.0559], ["Ga", 0.9994, 0.3345, 0.0528], ["N", 0.0, 0.5, 0.0678], ["N", 0.1667, 0.8333, 0.0678], ["N", 0.0, 0.0, 0.0678], ["N", 0.1667, 0.3333, 0.0678], ["N", 0.3333, 0.6667, 0.0678], ["N", 0.3333, 0.1667, 0.0678], ["N", 0.5, 0.5, 0.0678], ["N", 0.6667, 0.8333, 0.0678], ["N", 0.5, 0.0, 0.0678], ["N", 0.6667, 0.3333, 0.0678], ["N", 0.8333, 0.6667, 0.0678], ["N", 0.8333, 0.1667, 0.0678], ["Ga", 0.0, 0.5, 0.1088], ["Ga", 0.1667, 0.8333, 0.1088], ["Ga", 0.0, 0.0, 0.1088], ["Ga", 0.1667, 0.3333, 0.1088], ["Ga", 0.3333, 0.6667, 0.1088], ["Ga", 0.3333, 0.1667, 0.1088], ["Ga", 0.5, 0.5, 0.1088], ["Ga", 0.6667, 0.8333, 0.1088], ["Ga", 0.5, 0.0, 0.1088], ["Ga", 0.6667, 0.3333, 0.1088], ["Ga", 0.8333, 0.6667, 0.1088], ["Ga", 0.8333, 0.1667, 0.1088], ["N", 0.1667, 0.6667, 0.1222], ["N", 0.3333, 1.0, 0.1222], ["N", 0.1667, 0.1667, 0.1222], ["N", 0.3333, 0.5, 0.1222], ["N", 0.5, 0.8333, 0.1222], ["N", 0.5, 0.3333, 0.1222], ["N", 0.6667, 0.6667, 0.1222], ["N", 0.8333, 1.0, 0.1222], ["N", 0.6667, 0.1667, 0.1222], ["N", 0.8333, 0.5, 0.1222], ["N", 0.0, 0.8333, 0.1222], ["N", 1.0, 0.3333, 0.1222], ["Ga", 0.1667, 0.6667, 0.1631], ["Ga", 0.3333, 1.0, 0.1631], ["Ga", 0.1667, 0.1667, 0.1631], ["Ga", 0.3333, 0.5, 0.1631], ["Ga", 0.5, 0.8333, 0.1631], ["Ga", 0.5, 0.3333, 0.1631], ["Ga", 0.6667, 0.6667, 0.1631], ["Ga", 0.8333, 1.0, 0.1631], ["Ga", 0.6667, 0.1667, 0.1631], ["Ga", 0.8333, 0.5, 0.1631], ["Ga", 0.0, 0.8333, 0.1631], ["Ga", 1.0, 0.3333, 0.1631], ["N", 0.0, 0.5, 0.1765], ["N", 0.1667, 0.8333, 0.1765], ["N", 0.0, 0.0, 0.1765], ["N", 0.1667, 0.3333, 0.1765], ["N", 0.3333, 0.6667, 0.1765], ["N", 0.3333, 0.1667, 0.1765], ["N", 0.5, 0.5, 0.1765], ["N", 0.6667, 0.8333, 0.1765], ["N", 0.5, 0.0, 0.1765], ["N", 0.6667, 0.3333, 0.1765], ["N", 0.8333, 0.6667, 0.1765], ["N", 0.8333, 0.1667, 0.1765], ["Ga", 0.0, 0.5, 0.2175], ["Ga", 0.1667, 0.8333, 0.2175], ["Ga", 0.0, 0.0, 0.2175], ["Ga", 0.1667, 0.3333, 0.2175], ["Ga", 0.3333, 0.6667, 0.2175], ["Ga", 0.3333, 0.1667, 0.2175], ["Ga", 0.5, 0.5, 0.2175], ["Ga", 0.6667, 0.8333, 0.2175], ["Ga", 0.5, 0.0, 0.2175], ["Ga", 0.6667, 0.3333, 0.2175], ["Ga", 0.8333, 0.6667, 0.2175], ["Ga", 0.8333, 0.1667, 0.2175], ["N", 0.1667, 0.6667, 0.2309], ["N", 0.3333, 1.0, 0.2309], ["N", 0.1667, 0.1667, 0.2309], ["N", 0.3333, 0.5, 0.2309], ["N", 0.5, 0.8333, 0.2309], ["N", 0.5, 0.3333, 0.2309], ["N", 0.6667, 0.6667, 0.2309], ["N", 0.8333, 1.0, 0.2309], ["N", 0.6667, 0.1667, 0.2309], ["N", 0.8333, 0.5, 0.2309], ["N", 0.0, 0.8333, 0.2309], ["N", 1.0, 0.3333, 0.2309], ["H", 0.3333, 1.0, 0.2523], ["H", 0.1667, 0.1667, 0.2523], ["H", 0.3333, 0.5, 0.2523], ["H", 0.5, 0.8333, 0.2523], ["H", 0.6667, 0.6667, 0.2523], ["H", 0.6667, 0.1667, 0.2523], ["H", 0.8333, 0.5, 0.2523], ["H", 0.0, 0.8333, 0.2523], ["H", 1.0, 0.3333, 0.2523], ["Y", 0.621, 0.8975, 0.6917], ["Y", 0.0866, 0.0518, 0.783], ["Y", 0.2019, 0.6371, 0.7113], ["O", 0.9147, 0.3334, 0.7934], ["Y", 0.9937, 0.7479, 0.934], ["O", 0.5163, 0.026, 0.6834], ["Y", 0.6519, 0.5238, 0.6517], ["Y", 0.8944, 0.6366, 0.8397], ["Y", 0.1731, 0.9642, 0.7121], ["Y", 0.7533, 0.8455, 0.8156], ["O", 0.4863, 0.9879, 0.9661], ["O", 0.0315, 0.9141, 0.7479], ["O", 0.7965, 0.121, 0.6759], ["O", 0.3354, 0.153, 0.6895], ["O", 0.2713, 0.458, 0.7916], ["N", 0.4272, 0.43, 0.8364], ["Y", 0.8914, 0.8517, 0.6576], ["O", 0.7134, 0.2156, 0.8545], ["O", 0.0284, 0.5877, 0.7473], ["O", 0.0769, 0.9721, 0.914], ["O", 0.1445, 0.3096, 0.9578], ["O", 0.5119, 0.5535, 0.6245], ["O", 0.4395, 0.4128, 0.6738], ["O", 0.0045, 0.0161, 0.6263], ["Y", 0.8521, 0.7214, 0.766], ["O", 0.3164, 0.6309, 0.7497], ["Y", 0.1126, 0.5434, 0.7852], ["O", 0.899, 0.0695, 0.7995], ["Y", 0.4828, 0.2662, 0.834], ["O", 0.7795, 0.3269, 0.907], ["O", 0.7576, 0.6377, 0.918], ["O", 0.6793, 0.7679, 0.6691], ["O", 0.0007, 0.5462, 0.959], ["Y", 0.0068, 0.6254, 0.6499], ["Y", 0.2775, 0.4046, 0.743], ["O", 0.7939, 0.5583, 0.8005], ["Y", 0.5844, 0.5717, 0.8706], ["O", 0.7389, 0.9759, 0.8478], ["Y", 0.5709, 0.1351, 0.7239], ["O", 0.314, 0.1422, 0.8611], ["O", 0.5203, 0.4986, 0.9578], ["Si", 0.3648, 0.5252, 0.8204], ["N", 0.3003, 0.0918, 0.7988], ["Si", 0.399, 0.0529, 0.7776], ["O", 0.9666, 0.4551, 0.6245], ["O", 0.1049, 0.6638, 0.8203], ["O", 0.9641, 0.8552, 0.8056], ["Si", 0.4514, 0.3127, 0.6972], ["O", 0.4163, 0.4138, 0.9012], ["O", 0.0505, 0.0122, 0.6835], ["Y", 0.5462, 0.8874, 0.8729], ["Si", 0.7697, 0.3588, 0.8731], ["Y", 0.8481, 0.1482, 0.7613], ["N", 0.6694, 0.4295, 0.8661], ["Y", 0.3306, 0.8122, 0.9419], ["O", 0.6102, 0.3284, 0.6921], ["Y", 0.8397, 0.4934, 0.7118], ["O", 0.6959, 0.7906, 0.7717], ["O", 0.5383, 0.0115, 0.626], ["N", 0.841, 0.1667, 0.9556], ["O", 0.9351, 0.4716, 0.8637], ["O", 0.005, 0.486, 0.6863], ["Y", 0.4967, 0.7965, 0.7701], ["O", 0.3405, 0.1383, 0.6263], ["Y", 0.3519, 0.5424, 0.6548], ["Y", 0.6593, 0.1859, 0.6536], ["O", 0.1614, 0.744, 0.9091], ["Y", 0.324, 0.4772, 0.9347], ["O", 0.7755, 0.7427, 0.8529], ["Y", 0.961, 0.0535, 0.9421], ["O", 0.4557, 0.1742, 0.919], ["O", 0.3967, 0.9113, 0.7901], ["O", 0.6668, 0.3251, 0.9603], ["Y", 0.5935, 0.3968, 0.9246], ["O", 0.031, 0.1615, 0.8613], ["N", 0.8695, 0.8465, 0.9687], ["O", 0.625, 0.9699, 0.7379], ["O", 0.2098, 0.4364, 0.7021], ["O", 0.4815, 0.9492, 0.9095], ["N", 0.3978, 0.6735, 0.9593], ["Y", 0.6243, 0.1306, 0.9359], ["O", 0.3953, 0.7326, 0.6829], ["Y", 0.6563, 0.746, 0.9343], ["O", 0.6635, 0.3557, 0.6281], ["Y", 0.7589, 0.3874, 0.7742], ["O", 0.0645, 0.8371, 0.861], ["Y", 0.9724, 0.3769, 0.9334], ["O", 0.1575, 0.817, 0.6272], ["O", 0.4247, 0.3453, 0.7288], ["Y", 0.1649, 0.6216, 0.8708], ["O", 0.3254, 0.6864, 0.6271], ["O", 0.1696, 0.8513, 0.9631], ["O", 0.3397, 0.8539, 0.8593], ["O", 0.1748, 0.7963, 0.6871], ["O", 0.4873, 0.6923, 0.8154], ["Y", 0.292, 0.0015, 0.895], ["Y", 0.2199, 0.8917, 0.8271], ["O", 0.2004, 0.3465, 0.6299], ["Y", 0.2007, 0.1643, 0.651], ["O", 0.1574, 0.4504, 0.9031], ["Y", 0.348, 0.8703, 0.6527], ["O", 0.8436, 0.6758, 0.6254], ["O", 0.0559, 0.2221, 0.745], ["O", 0.8044, 0.9407, 0.9114], ["O", 0.2472, 0.5109, 0.8444], ["O", 0.565, 0.1848, 0.7774], ["N", 0.8056, 0.2832, 0.7318], ["O", 0.358, 0.0251, 0.744], ["Y", 0.2459, 0.3239, 0.8694], ["O", 0.8499, 0.635, 0.6781], ["Y", 0.8849, 0.1931, 0.8353], ["Y", 0.9735, 0.2822, 0.7], ["Y", 0.9387, 0.9392, 0.8755], ["O", 0.5241, 0.7073, 0.8962], ["O", 0.7363, 0.5257, 0.7451]]}, "structure_after_r2scan": {"lattice_angstrom": [[9.567, 5.524, 0.0], [-9.567, 5.524, 0.0], [0.0, 0.0, 47.761]], "sites_fractional": [["Ga", 0.9982, 0.4961, 0.5879], ["Ga", 0.1655, 0.8316, 0.5891], ["Ga", 0.0055, 0.0024, 0.5886], ["Ga", 0.172, 0.3344, 0.5911], ["Ga", 0.328, 0.6662, 0.5888], ["Ga", 0.3366, 0.1638, 0.5892], ["Ga", 0.4971, 0.503, 0.5878], ["Ga", 0.6636, 0.8301, 0.5809], ["Ga", 0.5022, 0.0018, 0.5884], ["Ga", 0.669, 0.3424, 0.5899], ["Ga", 0.8379, 0.6694, 0.5875], ["Ga", 0.836, 0.1704, 0.581], ["N", 0.1636, 0.6649, 0.574], ["N", 0.335, 0.9966, 0.5744], ["N", 0.1702, 0.169, 0.5749], ["N", 0.3308, 0.5018, 0.5744], ["N", 0.4986, 0.8334, 0.5741], ["N", 0.5004, 0.3359, 0.575], ["N", 0.6692, 0.6671, 0.5733], ["N", 0.8332, 0.9997, 0.5744], ["N", 0.6685, 0.1723, 0.5749], ["N", 0.8333, 0.5012, 0.5738], ["N", 0.0024, 0.8366, 0.5741], ["N", 0.0062, 0.3319, 0.574], ["Ga", 0.1661, 0.667, 0.5337], ["Ga", 0.3324, 0.9993, 0.5338], ["Ga", 0.1682, 0.1682, 0.5342], ["Ga", 0.3323, 0.4999, 0.5339], ["Ga", 0.4972, 0.8329, 0.5328], ["Ga", 0.4996, 0.3332, 0.5341], ["Ga", 0.6671, 0.6644, 0.5324], ["Ga", 0.8352, 1.0, 0.5321], ["Ga", 0.6649, 0.168, 0.5331], ["Ga", 0.8331, 0.4999, 0.5335], ["Ga", 0.0011, 0.8336, 0.5336], ["Ga", 0.004, 0.3359, 0.5329], ["N", 0.0, 0.5, 0.5197], ["N", 0.1667, 0.8333, 0.5197], ["N", 0.0, 0.0, 0.5197], ["N", 0.1667, 0.3333, 0.5197], ["N", 0.3333, 0.6667, 0.5197], ["N", 0.3333, 0.1667, 0.5197], ["N", 0.5, 0.5, 0.5197], ["N", 0.6667, 0.8333, 0.5197], ["N", 0.5, 0.0, 0.5197], ["N", 0.6667, 0.3333, 0.5197], ["N", 0.8333, 0.6667, 0.5197], ["N", 0.8333, 0.1667, 0.5197], ["Ga", 0.0, 0.5, 0.4787], ["Ga", 0.1667, 0.8333, 0.4787], ["Ga", 0.0, 0.0, 0.4787], ["Ga", 0.1667, 0.3333, 0.4787], ["Ga", 0.3333, 0.6667, 0.4787], ["Ga", 0.3333, 0.1667, 0.4787], ["Ga", 0.5, 0.5, 0.4787], ["Ga", 0.6667, 0.8333, 0.4787], ["Ga", 0.5, 0.0, 0.4787], ["Ga", 0.6667, 0.3333, 0.4787], ["Ga", 0.8333, 0.6667, 0.4787], ["Ga", 0.8333, 0.1667, 0.4787], ["N", 0.1667, 0.6667, 0.4653], ["N", 0.3333, 1.0, 0.4653], ["N", 0.1667, 0.1667, 0.4653], ["N", 0.3333, 0.5, 0.4653], ["N", 0.5, 0.8333, 0.4653], ["N", 0.5, 0.3333, 0.4653], ["N", 0.6667, 0.6667, 0.4653], ["N", 0.8333, 1.0, 0.4653], ["N", 0.6667, 0.1667, 0.4653], ["N", 0.8333, 0.5, 0.4653], ["N", 0.0, 0.8333, 0.4653], ["N", 1.0, 0.3333, 0.4653], ["Ga", 0.1667, 0.6667, 0.4243], ["Ga", 0.3333, 1.0, 0.4243], ["Ga", 0.1667, 0.1667, 0.4243], ["Ga", 0.3333, 0.5, 0.4243], ["Ga", 0.5, 0.8333, 0.4243], ["Ga", 0.5, 0.3333, 0.4243], ["Ga", 0.6667, 0.6667, 0.4243], ["Ga", 0.8333, 1.0, 0.4243], ["Ga", 0.6667, 0.1667, 0.4243], ["Ga", 0.8333, 0.5, 0.4243], ["Ga", 0.0, 0.8333, 0.4243], ["Ga", 1.0, 0.3333, 0.4243], ["N", 0.0, 0.5, 0.4109], ["N", 0.1667, 0.8333, 0.4109], ["N", 0.0, 0.0, 0.4109], ["N", 0.1667, 0.3333, 0.4109], ["N", 0.3333, 0.6667, 0.4109], ["N", 0.3333, 0.1667, 0.4109], ["N", 0.5, 0.5, 0.4109], ["N", 0.6667, 0.8333, 0.4109], ["N", 0.5, 0.0, 0.4109], ["N", 0.6667, 0.3333, 0.4109], ["N", 0.8333, 0.6667, 0.4109], ["N", 0.8333, 0.1667, 0.4109], ["Ga", 0.0, 0.5, 0.3699], ["Ga", 0.1667, 0.8333, 0.3699], ["Ga", 0.0, 0.0, 0.3699], ["Ga", 0.1667, 0.3333, 0.3699], ["Ga", 0.3333, 0.6667, 0.3699], ["Ga", 0.3333, 0.1667, 0.3699], ["Ga", 0.5, 0.5, 0.3699], ["Ga", 0.6667, 0.8333, 0.3699], ["Ga", 0.5, 0.0, 0.3699], ["Ga", 0.6667, 0.3333, 0.3699], ["Ga", 0.8333, 0.6667, 0.3699], ["Ga", 0.8333, 0.1667, 0.3699], ["N", 0.1667, 0.6667, 0.3565], ["N", 0.3333, 1.0, 0.3565], ["N", 0.1667, 0.1667, 0.3565], ["N", 0.3333, 0.5, 0.3565], ["N", 0.5, 0.8333, 0.3565], ["N", 0.5, 0.3333, 0.3565], ["N", 0.6667, 0.6667, 0.3565], ["N", 0.8333, 1.0, 0.3565], ["N", 0.6667, 0.1667, 0.3565], ["N", 0.8333, 0.5, 0.3565], ["N", 0.0, 0.8333, 0.3565], ["N", 1.0, 0.3333, 0.3565], ["H", 0.3333, 1.0, 0.3352], ["H", 0.1667, 0.1667, 0.3352], ["H", 0.3333, 0.5, 0.3352], ["H", 0.5, 0.8333, 0.3352], ["H", 0.6667, 0.6667, 0.3352], ["H", 0.6667, 0.1667, 0.3352], ["H", 0.8333, 0.5, 0.3352], ["H", 0.0, 0.8333, 0.3352], ["H", 1.0, 0.3333, 0.3352], ["Ga", 0.0015, 0.511, 0.9975], ["Ga", 0.1684, 0.8337, 0.0007], ["Ga", 0.9815, 0.9771, 0.002], ["Ga", 0.1575, 0.3283, 0.9971], ["Ga", 0.3468, 0.6642, 0.9972], ["Ga", 0.331, 0.1633, 0.0063], ["Ga", 0.4974, 0.4958, 0.9966], ["Ga", 0.6779, 0.8371, 0.0022], ["Ga", 0.5026, 0.9993, 0.0028], ["Ga", 0.6673, 0.3332, 0.9977], ["Ga", 0.8325, 0.6829, 1.0], ["Ga", 0.8317, 0.1697, 0.9954], ["N", 0.1759, 0.6683, 0.0121], ["N", 0.3331, 0.9992, 0.0151], ["N", 0.157, 0.1571, 0.0109], ["N", 0.3297, 0.4891, 0.012], ["N", 0.507, 0.8326, 0.0141], ["N", 0.4989, 0.3322, 0.0125], ["N", 0.6586, 0.6608, 0.0136], ["N", 0.8347, 0.0085, 0.0148], ["N", 0.6697, 0.1702, 0.0133], ["N", 0.8312, 0.5082, 0.0112], ["N", 0.0036, 0.8289, 0.0162], ["N", 0.9976, 0.3386, 0.0114], ["Ga", 0.1681, 0.6658, 0.0532], ["Ga", 0.333, 0.9983, 0.0556], ["Ga", 0.1637, 0.1662, 0.0542], ["Ga", 0.3329, 0.4987, 0.053], ["Ga", 0.5004, 0.8322, 0.0545], ["Ga", 0.5024, 0.3357, 0.0542], ["Ga", 0.6651, 0.6653, 0.0545], ["Ga", 0.8327, 0.0023, 0.0549], ["Ga", 0.6687, 0.168, 0.0537], ["Ga", 0.8337, 0.5015, 0.053], ["Ga", 0.0006, 0.8322, 0.0558], ["Ga", 0.9989, 0.334, 0.0527], ["N", 0.0, 0.5, 0.0678], ["N", 0.1667, 0.8333, 0.0678], ["N", 0.0, 0.0, 0.0678], ["N", 0.1667, 0.3333, 0.0678], ["N", 0.3333, 0.6667, 0.0678], ["N", 0.3333, 0.1667, 0.0678], ["N", 0.5, 0.5, 0.0678], ["N", 0.6667, 0.8333, 0.0678], ["N", 0.5, 0.0, 0.0678], ["N", 0.6667, 0.3333, 0.0678], ["N", 0.8333, 0.6667, 0.0678], ["N", 0.8333, 0.1667, 0.0678], ["Ga", 0.0, 0.5, 0.1088], ["Ga", 0.1667, 0.8333, 0.1088], ["Ga", 0.0, 0.0, 0.1088], ["Ga", 0.1667, 0.3333, 0.1088], ["Ga", 0.3333, 0.6667, 0.1088], ["Ga", 0.3333, 0.1667, 0.1088], ["Ga", 0.5, 0.5, 0.1088], ["Ga", 0.6667, 0.8333, 0.1088], ["Ga", 0.5, 0.0, 0.1088], ["Ga", 0.6667, 0.3333, 0.1088], ["Ga", 0.8333, 0.6667, 0.1088], ["Ga", 0.8333, 0.1667, 0.1088], ["N", 0.1667, 0.6667, 0.1222], ["N", 0.3333, 1.0, 0.1222], ["N", 0.1667, 0.1667, 0.1222], ["N", 0.3333, 0.5, 0.1222], ["N", 0.5, 0.8333, 0.1222], ["N", 0.5, 0.3333, 0.1222], ["N", 0.6667, 0.6667, 0.1222], ["N", 0.8333, 1.0, 0.1222], ["N", 0.6667, 0.1667, 0.1222], ["N", 0.8333, 0.5, 0.1222], ["N", 0.0, 0.8333, 0.1222], ["N", 1.0, 0.3333, 0.1222], ["Ga", 0.1667, 0.6667, 0.1631], ["Ga", 0.3333, 1.0, 0.1631], ["Ga", 0.1667, 0.1667, 0.1631], ["Ga", 0.3333, 0.5, 0.1631], ["Ga", 0.5, 0.8333, 0.1631], ["Ga", 0.5, 0.3333, 0.1631], ["Ga", 0.6667, 0.6667, 0.1631], ["Ga", 0.8333, 1.0, 0.1631], ["Ga", 0.6667, 0.1667, 0.1631], ["Ga", 0.8333, 0.5, 0.1631], ["Ga", 0.0, 0.8333, 0.1631], ["Ga", 1.0, 0.3333, 0.1631], ["N", 0.0, 0.5, 0.1765], ["N", 0.1667, 0.8333, 0.1765], ["N", 0.0, 0.0, 0.1765], ["N", 0.1667, 0.3333, 0.1765], ["N", 0.3333, 0.6667, 0.1765], ["N", 0.3333, 0.1667, 0.1765], ["N", 0.5, 0.5, 0.1765], ["N", 0.6667, 0.8333, 0.1765], ["N", 0.5, 0.0, 0.1765], ["N", 0.6667, 0.3333, 0.1765], ["N", 0.8333, 0.6667, 0.1765], ["N", 0.8333, 0.1667, 0.1765], ["Ga", 0.0, 0.5, 0.2175], ["Ga", 0.1667, 0.8333, 0.2175], ["Ga", 0.0, 0.0, 0.2175], ["Ga", 0.1667, 0.3333, 0.2175], ["Ga", 0.3333, 0.6667, 0.2175], ["Ga", 0.3333, 0.1667, 0.2175], ["Ga", 0.5, 0.5, 0.2175], ["Ga", 0.6667, 0.8333, 0.2175], ["Ga", 0.5, 0.0, 0.2175], ["Ga", 0.6667, 0.3333, 0.2175], ["Ga", 0.8333, 0.6667, 0.2175], ["Ga", 0.8333, 0.1667, 0.2175], ["N", 0.1667, 0.6667, 0.2309], ["N", 0.3333, 1.0, 0.2309], ["N", 0.1667, 0.1667, 0.2309], ["N", 0.3333, 0.5, 0.2309], ["N", 0.5, 0.8333, 0.2309], ["N", 0.5, 0.3333, 0.2309], ["N", 0.6667, 0.6667, 0.2309], ["N", 0.8333, 1.0, 0.2309], ["N", 0.6667, 0.1667, 0.2309], ["N", 0.8333, 0.5, 0.2309], ["N", 0.0, 0.8333, 0.2309], ["N", 1.0, 0.3333, 0.2309], ["H", 0.3333, 1.0, 0.2523], ["H", 0.1667, 0.1667, 0.2523], ["H", 0.3333, 0.5, 0.2523], ["H", 0.5, 0.8333, 0.2523], ["H", 0.6667, 0.6667, 0.2523], ["H", 0.6667, 0.1667, 0.2523], ["H", 0.8333, 0.5, 0.2523], ["H", 0.0, 0.8333, 0.2523], ["H", 1.0, 0.3333, 0.2523], ["Y", 0.6087, 0.8861, 0.6922], ["Y", 0.0744, 0.0404, 0.7831], ["Y", 0.1895, 0.6238, 0.7114], ["O", 0.8993, 0.3202, 0.7934], ["Y", 0.9842, 0.735, 0.933], ["O", 0.5043, 0.0132, 0.6839], ["Y", 0.644, 0.5146, 0.6524], ["Y", 0.8786, 0.6216, 0.8401], ["Y", 0.1599, 0.9512, 0.7122], ["Y", 0.7431, 0.835, 0.8157], ["O", 0.4749, 0.9818, 0.9658], ["O", 0.0185, 0.9029, 0.748], ["O", 0.7843, 0.1086, 0.6758], ["O", 0.3235, 0.141, 0.6896], ["O", 0.256, 0.4478, 0.7918], ["N", 0.4101, 0.4128, 0.836], ["Y", 0.8802, 0.8451, 0.6578], ["O", 0.6929, 0.2024, 0.854], ["O", 0.0161, 0.5768, 0.7474], ["O", 0.0634, 0.9581, 0.9143], ["O", 0.1394, 0.307, 0.958], ["O", 0.5083, 0.5472, 0.6246], ["O", 0.4288, 0.4018, 0.6738], ["O", 0.9969, 0.0104, 0.6263], ["Y", 0.8399, 0.7083, 0.7661], ["O", 0.3035, 0.6187, 0.7496], ["Y", 0.097, 0.5302, 0.7855], ["O", 0.888, 0.0584, 0.8], ["Y", 0.4651, 0.2488, 0.835], ["O", 0.767, 0.3145, 0.9066], ["O", 0.7509, 0.6286, 0.9185], ["O", 0.6673, 0.7573, 0.6691], ["O", 0.9961, 0.5375, 0.959], ["Y", 0.9987, 0.6204, 0.6507], ["Y", 0.2655, 0.3934, 0.7434], ["O", 0.7828, 0.5468, 0.8005], ["Y", 0.5674, 0.5593, 0.8697], ["O", 0.7207, 0.9637, 0.8472], ["Y", 0.5575, 0.1219, 0.7248], ["O", 0.294, 0.1266, 0.8615], ["O", 0.5121, 0.4921, 0.9577], ["Si", 0.3497, 0.5113, 0.8207], ["N", 0.2892, 0.08, 0.799], ["Si", 0.3846, 0.0373, 0.7776], ["O", 0.972, 0.4581, 0.6244], ["O", 0.0898, 0.6492, 0.821], ["O", 0.9555, 0.8448, 0.806], ["Si", 0.4393, 0.3008, 0.6973], ["O", 0.4042, 0.4029, 0.9009], ["O", 0.0395, 0.0029, 0.6837], ["Y", 0.5292, 0.8727, 0.8726], ["Si", 0.7539, 0.3455, 0.8729], ["Y", 0.8353, 0.1368, 0.7617], ["N", 0.6557, 0.4193, 0.8667], ["Y", 0.3206, 0.804, 0.942], ["O", 0.5978, 0.3165, 0.6921], ["Y", 0.8289, 0.4823, 0.7123], ["O", 0.6842, 0.7777, 0.7722], ["O", 0.529, 0.0063, 0.6263], ["N", 0.8318, 0.1584, 0.9558], ["O", 0.9192, 0.4543, 0.8631], ["O", 0.9916, 0.4738, 0.6863], ["Y", 0.4831, 0.7821, 0.7706], ["O", 0.3336, 0.1374, 0.6264], ["Y", 0.347, 0.5361, 0.6546], ["Y", 0.6471, 0.1765, 0.6549], ["O", 0.1502, 0.7305, 0.9092], ["Y", 0.3157, 0.4724, 0.934], ["O", 0.7624, 0.7312, 0.8531], ["Y", 0.9486, 0.044, 0.9417], ["O", 0.4453, 0.164, 0.9182], ["O", 0.3813, 0.8953, 0.7902], ["O", 0.6571, 0.317, 0.96], ["Y", 0.5823, 0.3869, 0.924], ["O", 0.0137, 0.1479, 0.8621], ["N", 0.8502, 0.8431, 0.9704], ["O", 0.6109, 0.9547, 0.7381], ["O", 0.1964, 0.4235, 0.7026], ["O", 0.4692, 0.938, 0.9092], ["N", 0.3947, 0.67, 0.9591], ["Y", 0.6132, 0.1217, 0.9353], ["O", 0.3835, 0.7202, 0.683], ["Y", 0.6456, 0.7343, 0.9342], ["O", 0.663, 0.3506, 0.6286], ["Y", 0.7426, 0.3732, 0.7746], ["O", 0.0485, 0.8179, 0.862], ["Y", 0.9621, 0.3668, 0.9332], ["O", 0.1521, 0.8107, 0.6272], ["O", 0.4119, 0.3334, 0.7288], ["Y", 0.1492, 0.6096, 0.8702], ["O", 0.3257, 0.6826, 0.6268], ["O", 0.1574, 0.8429, 0.9629], ["O", 0.3238, 0.8414, 0.8594], ["O", 0.163, 0.7838, 0.6868], ["O", 0.4745, 0.6777, 0.8163], ["Y", 0.2798, 0.9884, 0.8951], ["Y", 0.202, 0.878, 0.8272], ["O", 0.1958, 0.341, 0.6296], ["Y", 0.192, 0.1583, 0.6515], ["O", 0.1449, 0.4373, 0.9029], ["Y", 0.3397, 0.8597, 0.6531], ["O", 0.8364, 0.6706, 0.6258], ["O", 0.0442, 0.2123, 0.7456], ["O", 0.7935, 0.9296, 0.9115], ["O", 0.2343, 0.4987, 0.8449], ["O", 0.5523, 0.1663, 0.7762], ["N", 0.7929, 0.2702, 0.7317], ["O", 0.3414, 0.0083, 0.7441], ["Y", 0.2293, 0.3113, 0.8697], ["O", 0.839, 0.6269, 0.6787], ["Y", 0.8679, 0.1797, 0.8358], ["Y", 0.9606, 0.2702, 0.7003], ["Y", 0.9273, 0.9256, 0.8758], ["O", 0.5109, 0.6945, 0.8964], ["O", 0.7227, 0.5122, 0.7453]]}, "definitions": "The barrier for holes is the channel's valence edge less the insulator's, and that for electrons is the insulator's conduction edge less the channel's. By our own rule, the glass's valence edge passes over one filled level for every 20 anions, which in oxides usually puts it 0.2 to 0.7 eV under the highest, and with nitrogen can put it further. Its conduction edge passes over up to as many empty levels that are spread over fewer than ten atoms.", "run_times": ["r²SCAN and HSE06 on the channel's crystal (4 atoms): 11 s on 16 vCPUs (Intel Xeon).", "melt, quench and vibrations of the glass with PET-MAD, 6 runs (99 atoms): 2,158 to 2,741 s each on 4 vCPUs (AMD EPYC).", "r²SCAN relaxation of the glass in the DFT code, 6 runs (99 atoms): 175 to 504 s each on 16 vCPUs (AMD EPYC, Intel Xeon).", "levels of the glass in the DFT code, once with HSE06 and twice with dielectric-dependent PBE0, 6 runs (99 atoms): 181 to 263 s each on 16 vCPUs (AMD EPYC).", "melt and quench of the insulator on the channel with PET-MAD, 10 runs (283 atoms): 1,406 to 5,101 s each on 16 vCPUs (AMD EPYC).", "r²SCAN relaxation of the stack in the DFT code, 10 runs (373 atoms): 335 to 812 s each on 16 vCPUs (AMD EPYC, Intel Xeon)."]}